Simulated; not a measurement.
{"formula": "ZrNb3O6", "space_group": "R-3", "property": "refractive index and optical absorption", "method": {"name": "r²SCAN by independent particles, moved to HSE06's gap, without excitons, local fields, phonons or spin–orbit coupling", "program": "dft", "known_error": "In our tests on 54 crystals with direct gaps over 1.2 eV, it missed the refractive index measured below the gap by 3% on average, while Abbe numbers were about a quarter too high, and absorption near the edge was often only half the measured."}, "notes": ["The onsets share the error of HSE06's gap. In our tests on 150 semiconductors to which it gave 1 to 4 eV, HSE06 missed the measured gap by 0.3 eV on average, and was up to about 1 eV too narrow in ionic ones.", "Coordinates of k are in the reciprocal axes of the conventional cell.", "The remaining notes are on the crystal's structure and ground state.", "The gap in r²SCAN is typically 20 to 30% too narrow, by our tests."], "structure": {"cell": {"a": 8.179, "c": 14.56}, "sites": [["Zr", "6c", 0, 0, 0.2232], ["Nb", "18f", 0.0217, 0.2093, 0.4224], ["O", "18f", 0.0219, 0.2042, 0.6722], ["O", "18f", 0.0799, 0.503, 0.8302]], "relaxed_in": "r²SCAN", "starting_structure": "a guess, made by putting other elements into another crystal's structure, and relaxing or resizing it with learned potentials"}, "values": {"refractive_index_at_long_wavelengths": 2.67, "electronic_permittivity": 7.15, "refractive_index_at_589_nm": 3.06, "refractive_index_at_589_nm_by_polarisation": {"across c": 3.03, "along c": 3.11}, "birefringence_at_long_wavelengths": 0.035, "birefringence_at_589_nm": 0.081, "abbe_number": null, "onset_of_direct_absorption_at_1_per_μm_eV": 2.18, "onset_above_band_gap_eV": 0.25, "onset_of_direct_absorption_at_10_per_μm_eV": 2.88, "direct_absorption_at_589_nm_per_μm": 0, "efficiency_of_an_ideal_solar_cell_0.5_μm_thick_by_direct_absorption_percent": 16.1}, "ground_state": {"method": "r²SCAN", "program": "dft", "energy_above_hull_meV_per_atom": 0, "magnetic_order": "none"}, "notes_on_the_results": {"notes": ["Every transition is moved up by 0.71 eV, which makes the least direct gap 2.18 eV, as in HSE06. The band gap in HSE06 is 1.94 eV, and without phonons nothing is absorbed between the two.", "The transition across r²SCAN's least direct gap, at a point near k = (0.08, 0.21, 1.43), is weak: its Kane energy 2|p|²/m is 0.08 eV, as a mean over polarisations (0.01 across c and 0.22 along c). The first transition at that point whose mean Kane energy is 1 eV or more lies 1.39 eV higher.", "The polarisations' onsets lie close together: their spread, from where one reaches 1 per μm to where all do, is 0.04 eV.", "Up to 9 eV, the mean ε₂, smoothed, has peaks of 12 at 3.7 eV, 9.2 at 5.6 eV and 7.0 at 6.9 eV.", "The mean index rises by 0.3158 from 656 to 486 nm, for an Abbe number of 6.5, which doesn't count, since the crystal absorbs at or near those wavelengths.", "Sunlight (AM1.5G) offers 16.1 mA/cm² above the band gap of 1.94 eV, of which a film 500 nm thick on a mirror, with no reflection at its front, absorbs 10.7. With only the radiative loss of a perfect absorber with that gap, a film's efficiency would be 16.1%."]}, "run_times": {"this_property": ["HSE06 single point with band energies (20 atoms, 4×4×4 k-mesh, bands at 1 k-point): 66 s on 16 vCPUs (AMD EPYC).", "r²SCAN single point with independent-particle optics, 2 runs (20 atoms, 4×4×4 k-mesh): 16 s (1 k-point for the optics, 66 empty bands) and 6.8 min (101 empty bands) on 4 vCPUs (AMD EPYC).", "Together these used 46 vCPU-minutes."]}}